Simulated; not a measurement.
{"formula": "Pb3VBr2Cl6", "space_group": "C2/m", "property": "relaxed structure and formation energy", "method": {"name": "r²SCAN+U+rVV10 (U = 1 eV on V)", "program": "dft", "known_error": "On oxides and halides with a U in our tests, it missed measured formation enthalpies by 0.03 eV per atom and volumes by 2% on average. Its competing phases and elements may have used any of our builds. Put on one zero, their energies agreed within 0.13 meV per atom in nine of ten, but about one magnetic run in fifty ended in another state."}, "notes": ["A learned potential took the relaxation's first steps, and DFT finished it. No distortion of lower symmetry was looked for, except any that an order of spins or orbitals brings, so the crystal may be unstable against one.", "The values with spin–orbit coupling rest on a further run, with no atom moved and the spins started along c. All the others leave it out. In our tests on four compounds of Pb, formation energies lay 0.12 eV per atom below measured enthalpies on average without the coupling, and 0.03 below with it.", "The hull is built from a list of measured and predicted phases of these elements, in the same method. Most of those were relaxed by a learned potential and then loosely by DFT, which in a few left the potential's cell as it was.", "The energies of the metals with a U, and of O₂, F₂ and Cl₂, each have a shift that is fitted to measured formation enthalpies.", "A label such as Pb1 counts that element's sites, in the structure's order.", "The formation energy is relative to fcc Pb, V's fitted energy, solid Br₂ and Cl₂'s fitted energy.", "Our list of phases has no other structure of this formula, so none was compared.", "Its gap is called direct or indirect in the zone of the magnetic cell, which is twice as large as the crystal's primitive cell and folds its bands.", "In our tests on five chlorides and bromides, the gap in r²SCAN with a U was up to 1.5 eV too narrow.", "With spin–orbit coupling a gap in r²SCAN+U+rVV10 is usually too narrow, so it needn't be nearer the real one than the gap without.", "r²SCAN+U+rVV10 can choose the wrong magnetic order, or give one to a crystal that really has none."], "structure": {"cell": {"a": 14.426, "b": 7.973, "c": 6.192, "beta": 91.74}, "sites": [["Pb", "2a", 0, 0, 0], ["Pb", "4f", 0.25, 0.25, 0.5], ["V", "2d", 0, 0.5, 0.5], ["Br", "4i", 0.19, 0, 0.8273], ["Cl", "4i", 0.3546, 0, 0.2698], ["Cl", "8j", 0.0712, 0.2706, 0.2742]], "relaxed_in": "r²SCAN+U+rVV10 (U = 1 eV on V)", "before_relaxation": {"source": "a calculated one from the Alexandria database", "space_group": "C2/m", "cell": {"a": 14.481, "b": 8.084, "c": 6.399, "beta": 92.41}, "sites": [["Pb", "2a", 0, 0, 0], ["Pb", "4f", 0.25, 0.25, 0.5], ["V", "2d", 0, 0.5, 0.5], ["Br", "4i", 0.1884, 0, 0.8176], ["Cl", "4i", 0.3539, 0, 0.2808], ["Cl", "8j", 0.0686, 0.2725, 0.2797]]}}, "values": {"formation_energy_eV_per_atom": -1.279, "energy_above_hull_meV_per_atom": 95, "band_gap_eV": 1.88, "gap_is_direct": false, "least_direct_gap_eV": 1.9, "density_g_per_cm3": 4.88, "volume_Å3_per_atom": 29.66, "magnetic_order": "antiferromagnetic", "kind_of_order_is_decided_in_this_method": true, "net_moment_μB_per_formula_unit": 0.0, "formation_energy_with_spin_orbit_eV_per_atom": -1.204, "band_gap_with_spin_orbit_eV": 1.6, "dimensions_of_bonding": 3, "is_polar": false, "nearest_neighbours_Å": {"V–Cl": 2.5, "Pb–Cl": 2.9, "Pb–Br": 2.97}, "neighbours": {"Pb1": "4 Cl at 2.91 Å and 2 Br at 2.97 Å [PbCl₄Br₂ octahedron, angles 84 to 96°]", "Pb2": "4 Cl at 2.90 Å and 2 Br at 2.99 Å [PbCl₄Br₂ octahedron, angles 74 to 106°]", "V": "6 Cl (2 at 2.50 and 4 at 2.54 Å) [VCl₆ octahedron]", "Br": "3 Pb (1 at 2.97 and 2 at 2.99 Å)", "Cl1": "1 V at 2.50 Å and 2 Pb at 2.90 Å", "Cl2": "1 V at 2.54 Å and 2 Pb at 2.90 and 2.91 Å"}, "shortest_distances_of_other_pairs_Å": {"Pb–Pb": 3.99}, "lowest_mixture_of_other_formulas": [{"formula": "PbBrCl", "space_group": "Pnma", "share_of_atoms": 0.5, "formation_energy_eV_per_atom": -1.241, "structure_is_from": "the Materials Project"}, {"formula": "PbCl2", "space_group": "Pnma", "share_of_atoms": 0.25, "formation_energy_eV_per_atom": -1.389, "structure_is_from": "the Materials Project"}, {"formula": "VCl2", "space_group": "P-3m1", "share_of_atoms": 0.25, "formation_energy_eV_per_atom": -1.623, "structure_is_from": "the Materials Project"}], "energy_above_that_mixture_meV_per_atom": 95}, "notes_on_the_results": {"notes": ["The lowest orders that were compared lie within 1 meV per magnetic atom of each other, so in this method the crystal would order only below about 10 K, if at all, unless other pairs of spins couple more strongly.", "Through its 2 Br and 4 Cl, Pb1 shares corners with 8 Pb (Pb–Cl/Br–Pb 122°) and 4 V. Through its 2 Br and 4 Cl, Pb2 shares edges with 2 Pb and 2 V, and corners with 4 Pb (Pb–Cl/Br–Pb 122°). Through its 6 Cl, V shares edges with 4 Pb, and corners with 4 Pb.", "Occupations of the d shells' natural orbitals, out of 1 for each spin, with U = 1 eV on V: V, majority 0.99 × 3, 0.15, 0.14 and minority 0.12, 0.11, 0.03 × 3."]}, "run_times": {"relaxation_and_ground_state": ["The learned potential PET-OMat, first guess at the structure, which DFT may not use (12 atoms): 9 s on 4 vCPUs (AMD EPYC).", "r²SCAN+U+rVV10 single point, 7 runs (12 atoms): from 6 s (24 k-points, light settings) to 10 s (30 k-points, spin-polarised) on 4 vCPUs (AMD EPYC), summing to 50 s.", "r²SCAN+U+rVV10 single point, 8 runs (spin-polarised): from 6 s (24 atoms, 12 k-points, light settings) to 54 s (24 atoms, 72 k-points) on 16 vCPUs (Intel Xeon), summing to 2.2 min.", "r²SCAN+U+rVV10 relaxation (12 atoms, 30 k-points, spin-polarised, 6 steps): 18 s on 16 vCPUs (Intel Xeon).", "r²SCAN+U+rVV10 single point with band energies, 3 runs (24 atoms, spin-polarised): from 11 s (12 k-points, bands at 9 k-points) to 73 s (72 k-points, bands at 47 k-points) on 16 vCPUs (Intel Xeon), summing to 2.1 min.", "r²SCAN+U+rVV10+SOC single point with band energies, 2 runs (24 atoms, 12 k-points): 64 s (bands at 9 k-points) and 89 s (with a search for the band edges over many further k-points) on 16 vCPUs (Intel Xeon).", "Together these used 2.0 vCPU-hours."]}}